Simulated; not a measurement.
{"formula": "ScZn3", "space_group": "Cmcm", "property": "plasma frequency and Fermi velocity", "method": {"name": "r²SCAN", "program": "The DFT code and BoltzTraP2 26.3.1", "known_error": "In our tests on 28 metals, its plasma frequencies missed the measured ones by 13% in the median and were mostly too high, most of all in the magnets Fe and FeSn, at 1.7 and 2.6 times the measured."}, "notes": ["BoltzTraP2 interpolated the bands from 701 irreducible k-points. The sums over the Fermi surface are at 300 K, without spin–orbit coupling. The plasma frequency is Drude's, unscreened. All electrons are taken to have one mean free path λ, which isn't calculated. Correlations that make electrons heavier are left out."], "caution": "The crystal's structure or ground state is in some doubt; see the notes after the results.", "values": {"plasma_frequency_eV": 4.45, "rms_fermi_velocity_1e5_m_per_s": 5.46, "resistivity_times_mean_free_path_1e-16_ohm_m2": 14.2, "lowest_plasma_frequency_eV": 3.86, "highest_plasma_frequency_eV": 4.97, "resistivity_times_mean_free_path_along_best_axis_1e-16_ohm_m2": 11.5, "resistivity_times_mean_free_path_along_worst_axis_1e-16_ohm_m2": 18.1}, "structure": {"cell": {"a": 4.165, "b": 9.732, "c": 6.396}, "sites": [["Sc", "4c", 0, 0.0853, 0.25], ["Zn", "4c", 0, 0.794, 0.25], ["Zn", "8f", 0, 0.3753, 0.0542]], "relaxed_in": "r²SCAN", "starting_structure": "a calculated one from the Alexandria database"}, "ground_state": {"method": "r²SCAN", "program": "dft", "energy_above_hull_meV_per_atom": 5, "magnetic_order": "none"}, "notes_on_the_results": {"notes": ["The plasma frequency is 4.97 eV along a, 4.44 along c and 3.86 along b, with a root mean square of 4.45. On their own k-mesh, these sums have 0.41 states per eV and atom at the Fermi level.", "The resistivity times λ is 11.5 × 10⁻¹⁶ Ω m² along a, 14.3 along c and 18.1 along b, with a harmonic mean of 14.2.", "The remaining notes are on the crystal's structure and ground state.", "The crystal lies 5 meV per atom above another structure of this formula, one built by analogy with a form of LuZn₃, in space group Pnma."]}, "run_times": {"this_property": ["r²SCAN single point with band energies (8 atoms, 320 k-points, bands at 108 k-points): 14 s on 4 vCPUs (AMD EPYC).", "r²SCAN single point with band energies, 4 runs (8 atoms, 320 k-points): from 10 s (bands at 308 k-points) to 12 s (bands at 320 k-points) on 16 vCPUs, summing to 45 s.", "BoltzTraP2, band interpolation and Boltzmann transport, 3 runs (8 atoms, 7 bands): from 6 s (308 irreducible k-points) to 9 s (701 irreducible k-points) on 4 vCPUs (AMD EPYC), summing to 23 s.", "Together these used 14 vCPU-minutes."]}}